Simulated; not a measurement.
{"formula": "MgIn2S4", "space_group": "Imma", "property": "the band gap in LAK, TASK, mTASK or HLE17, semilocal stand-ins for a hybrid", "method": {"name": "a meta-GGA made for gaps, starting from the crystal as relaxed in r²SCAN", "program": "VASP 6.6.1", "settings": {"functional": "TASK"}, "run_in": "TASK", "in_general": "Each meta-GGA is self-consistent on the ground state's structure and magnetic order, without spin–orbit coupling. Against measured gaps, our mean signed errors for s–p semiconductors and for insulators over 4.5 eV were: TASK +0.1 and −0.5 eV, mTASK +0.4 and +0.5, LAK −0.2 and −2.4, HLE17 −0.3 and −1.7, and r²SCAN −0.6 and −2.5. All were low for oxides with empty d shells, and TASK averaged −0.7 in oxides and fluorides. VASP gives the levels, and our own scripts find the band edges. Any check in GPAW calls Libxc through a wrapper of our own for LAK and HLE17, and makes some of its PAW files afresh.", "caveats": ["The real crystal is a cubic spinel that is mostly inverse, with Mg and In mixed on the octahedral sites. This is an ordered model of the wholly inverse one, in Imma, whose a and b axes lie at 45° to the cube's."]}, "structure": {"cell": {"a": 7.662, "b": 7.579, "c": 10.729}, "sites": [["Mg", "4a", 0, 0, 0], ["In", "4c", 0.25, 0.25, 0.25], ["In", "4e", 0, 0.25, 0.6152], ["S", "8h", 0, 0.0121, 0.2417], ["S", "8i", 0.2283, 0.25, 0.0083]], "relaxed_in": "r²SCAN", "starting_structure": "a guess, made by putting its elements into the structure of NiFe2O4 from the Materials Project"}, "values": {"band_gap_in_TASK_in_eV": 2.27, "excess_of_the_least_direct_gap_over_the_band_gap_in_TASK_in_eV": 0.02}, "notes_on_the_results": {"notes": ["Band gap in TASK, by VASP, on the structure that r²SCAN gave: 2.27 eV, indirect, from a point near k = (0.33, 0, 0) to Γ. At their nearest, the two edges' k-points lie 0.27 Å⁻¹ apart. The least direct gap is 2.29 eV, at Γ. Here k is in the reciprocal axes of the conventional cell.", "Band gap in r²SCAN itself, by our DFT code in the ground state: 1.52 eV, direct, at Γ."]}, "run_times": {"this_calculation": ["VASP, TASK ground state and band-edge search (14 atoms, 3×3×3 k-mesh): 17 min on 16 vCPUs (Intel Xeon)."]}}